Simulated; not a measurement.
{"formula": "Ca3Zn2Sb4", "space_group": "C2/m", "property": "orbital make-up of the electronic states", "method": {"name": "r²SCAN+rVV10, with Löwdin's projections of the states", "program": "our DFT code", "known_error": "In our tests on 61 crystals, our DFT code and VASP agreed within 0.05 eV on a centre and 1 point on a share nine times in ten, but another choice of orbitals often changes a share by 10 to 60% of itself, and typically moves a centre by 0.1 eV, or by 0.3 for an early metal's d and 0.7 for a metal's p."}, "notes": ["Our DFT code projects the states on free atoms' orbitals, made orthogonal by Löwdin's method, and our own script averages over energy, so counts and shares are approximate.", "A shell's centre is the mean energy of the middle 80% of its filled states, over all its element's atoms, and its marks are the means around their 10% and 90% points. Its count includes its share of the bonds, so a formally empty shell has one too.", "In our tests against measurement (in arXiv:1505.05245 and arXiv:2007.11150), r²SCAN put the d states of Zn and Cd 1.6 to 3.2 eV too high.", "Energies are from the Fermi level, and states are counted down to −17 eV. A shell may have gaps between its marks, so its centre is a mean and needn't be a level. Weight in a distant band can pull a mark far out, and the centre too.", "Densities of states are of both spins, and are converged to about 5%, except beside narrow peaks and in dips. Those at the Fermi level are averaged over about 0.1 eV, so beside a steep edge they take in its tail.", "The rest of the states lies in shells that aren't named, such as most elements' outer s, or in no orbital, as between the atoms. Most metals' empty p shells aren't projected on, so their neighbours' counts and shares take in part of that weight.", "The empty d shell of Ca is projected on for the shares, and not for the counts.", "The d shell of Ca is wide enough to take in part of the neighbours' states, so its weight at the Fermi level can be too high.", "These states are calculated without spin–orbit coupling, which would split Sb 5p."], "structure": {"cell": {"a": 16.344, "b": 4.442, "c": 7.147, "beta": 113.07}, "sites": [["Ca", "2a", 0, 0, 0], ["Ca", "4i", 0.1389, 0, 0.592], ["Zn", "4i", 0.3279, 0, 0.0231], ["Sb", "4i", 0.209, 0, 0.2153], ["Sb", "4i", 0.5008, 0, 0.6988]], "relaxed_in": "r²SCAN+rVV10", "starting_structure": "a calculated one from the Alexandria database"}, "values": {"filled_shells": {"Zn 3d": {"electrons_per_atom": 10.0, "centre_eV": -7.49, "lower_mark_eV": -7.7, "upper_mark_eV": -7.3}, "Sb 5s": {"electrons_per_atom": 1.8, "centre_eV": -9.33, "lower_mark_eV": -10.8, "upper_mark_eV": -5.5}, "Sb 5p": {"electrons_per_atom": 4.5, "centre_eV": -2.44, "lower_mark_eV": -4.9, "upper_mark_eV": -0.8}}, "states_at_the_fermi_level_per_eV_per_atom": 0.16, "mean_states_per_eV_per_atom_in_ranges_from_the_fermi_level": {"−1.5 to 0 eV": 0.43, "−0.3 to 0 eV": 0.2, "0 to 0.3 eV": 0.13, "0 to 1.5 eV": 0.19}, "shares_at_the_fermi_level_percent": {"Sb 5p": 69, "Ca 3d": 20, "Sb 5s": 4, "Zn 3d": 1, "the rest": 7}, "states_at_the_fermi_level_per_eV_per_atom_of_its_element": {"Ca 3d": 0.093, "Zn 3d": 0.007, "Sb 5s": 0.012, "Sb 5p": 0.24}}, "ground_state": {"method": "r²SCAN+rVV10", "program": "our DFT code", "energy_above_hull_meV_per_atom": 22, "magnetic_order": "none"}, "notes_on_the_results": {"notes": ["Within 1.5 eV of the Fermi level the density of states, per eV and atom and averaged over about 0.1 eV, is highest (0.70) at −1.45 eV. Within 1.5 eV of the Fermi level it is lowest (0.11) at +0.35 eV."]}, "run_times": {"this_property": ["Our DFT code, r²SCAN+rVV10 single point with density of states, 2 runs (9 atoms, 384 k-points, 2,560-point k-mesh for the density of states): 66 to 70 s each on 16 vCPUs (AMD EPYC).", "Of these, the runs added for the analysis of the shells (methods run: r²SCAN+rVV10) used 19 vCPU-minutes.", "Of these, the runs added for the analysis of the Fermi level (methods run: r²SCAN+rVV10) used 18 vCPU-minutes.", "A calculation may also rest on runs that weren't added for it."]}}